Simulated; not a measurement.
{"material": "amorphous SiO₂/largely crystalline HfO₂ with an oxide layer of 75% Yb and 25% Be", "family": "dipole layers between amorphous silica and largely crystalline hafnia", "design": {"dopant": "Be", "codopant": "Yb", "share": 75}, "added_cations_1e14_per_cm2": {"Be": 1.81, "Yb": 5.44}, "method": "Learned potentials made this structure. NEP89 quenched the two films, and PET-MAD relaxed them, and then, with every mass set to 25 u, melted the middle of the stack at 5000 K, held it at 3200 K for 4.5 ps, cooled it to 1400 K in 9 ps and then to 100 K, and relaxed it. r²SCAN in VASP at 420 eV (PAW, Γ point, dipole correction) then relaxed it for up to 12 steps, towards 0.12 eV/Å. Atoms tagged 0 stayed where the potentials put them, and those tagged 2 moved as one body. A threshold shift is the vacuum step of a blank, which is the same stack with a layer of HfO₂, less this stack's. The learned potential is poor for open 4f shells, so it melted Lu in place of Yb, and only the DFT relaxation tells the two apart. There Yb is trivalent, with its 4f electrons held in the core, so their levels are left out of the gap. Our DFT code has no PAW file of Eu, Gd or Yb with 4f in the core, so VASP calculated these cells. The undoped ones are our DFT code's.", "check_against_measurements": "This method missed its check: for six elements, differences between mean shifts were 0.32 V off, where 0.25 was allowed and predicting no change gives 0.44. That supports a large change's direction, and not its size. The other quantities are unchecked. No measured shift was compared for Be. No measured shift was compared for Yb.", "limits": "There is no silicon channel, gate metal or fixed charge, and the layer was put at the interface by hand. The potentials have no explicit long-range electrostatics. PET-MAD's energies favour large dipoles more than r²SCAN's do, so it probably exaggerates differences between layers. The slab's free faces can set its gap. The melt's height is fixed by an assumed volume for each oxide, which the added thickness mostly repeats.", "note": "This is one small glass. Its step scatters from glass to glass by 0.6 to 1.2 V, depending on the layer, so only the mean of many is a prediction. A state's shares are of its weight inside VASP's PAW spheres, and another division would give other shares.", "zero_of_the_shifts": "The blank only adds HfO₂ to HfO₂, which should shift nothing, yet its vacuum step lies 0.26 ± 0.05 V from that of the stack with no layer, for an unknown cause. So the zero of these shifts is unsure by about that much, and those from the blank were mostly more negative than the measured ones.", "threshold_shift_of_all_cells_V": {"mean": -0.31, "standard_error": 0.082, "cells": 125, "mean_from_the_stack_with_no_layer": -0.051}, "r2SCAN": {"vacuum_step_hafnia_less_silica_eV": -2.176, "slab_gap_eV": 3.94, "highest_filled_state_shares": {"Si": 0.0, "O": 0.9, "Hf": 0.0, "Yb": 0.1, "Be": 0.0}, "lowest_empty_state_shares": {"Si": 0.0, "O": 0.14, "Hf": 0.86, "Yb": 0.0, "Be": 0.0}, "threshold_shift_V": 0.668, "largest_force_left_eV_per_angstrom": 0.209, "dopants": {"Be": {"effective_coordination_number": 3.16, "oxygen_bond_angstrom": 1.616, "share_of_its_oxygens_on_Si": 1.0, "share_of_its_oxygens_on_Hf": 0.0}, "Yb": {"effective_coordination_number": 4.97, "oxygen_bond_angstrom": 2.199, "share_of_its_oxygens_on_Si": 0.68, "share_of_its_oxygens_on_Hf": 0.36}}, "Si_O_Si_bridges": 39, "oxygens_on_one_Si": 19, "O_O_bonds": 0}, "structure_from_the_learned_potentials": {"cell_angstrom": [10.5, 10.5, 29.0], "elements": "Si O O O O O O Si O Si O O Si O Si Si O O O O O O O Si O Si Si Si O Si O O Si O Si O O O Si Si O O O O O O Si Si O O O O O O Si Si O O O O O Si Si O O O O Si O Si O Si O Hf Hf O Hf Hf Hf O O Hf Hf O O Hf Hf O Hf O O O O O O O Hf O Hf Hf O O O Hf O O O O O O Hf O O Hf O O O Hf O O O Hf O O O Hf O Hf O O O O O O O Hf Hf O Hf Hf O O O O Yb O O Yb O O O Be Yb O O Yb O Be O Yb Yb O O", "tags": "0001010101010001011001101010100111000001011010011110001100101100101111101222212122212212112121222111122122112211111112222221122111212121122121111111111111111111111", "positions_angstrom": [[4.192, 7.309, 6.369], [10.113, 2.678, 7.045], [5.676, 0.878, 5.247], [8.2, 5.594, 12.651], [7.445, 2.252, 6.752], [5.825, 4.884, 12.065], [2.158, 2.069, 6.523], [4.672, 0.698, 12.939], [2.629, 6.923, 6.141], [7.651, 6.917, 13.414], [1.363, 6.406, 8.469], [10.204, 9.998, 14.714], [7.486, 5.762, 8.703], [6.693, 7.176, 8.59], [5.198, 10.013, 6.066], [8.541, 0.276, 9.901], [8.448, 8.192, 6.502], [7.64, 5.178, 10.161], [2.195, 0.524, 15.347], [10.499, 6.681, 6.101], [5.989, 3.708, 5.379], [2.05, 7.826, 10.741], [0.649, 1.635, 13.492], [3.377, 1.341, 7.319], [1.402, 1.96, 10.963], [1.363, 6.176, 6.841], [9.219, 0.441, 16.753], [5.959, 2.256, 6.129], [2.634, 3.937, 18.298], [1.162, 3.162, 7.205], [6.44, 9.789, 7.087], [8.957, 7.311, 14.353], [2.075, 7.807, 12.381], [9.64, 10.396, 10.99], [8.837, 1.728, 7.349], [5.156, 6.067, 6.009], [8.263, 9.516, 8.905], [6.666, 4.734, 7.749], [5.213, 7.354, 9.207], [0.052, 6.986, 14.256], [4.788, 8.552, 5.462], [5.251, 9.698, 12.696], [3.944, 6.173, 9.817], [4.737, 2.256, 7.229], [5.536, 1.833, 12.18], [1.644, 3.34, 8.76], [6.424, 5.077, 6.155], [7.137, 1.613, 12.004], [7.833, 0.853, 13.223], [1.759, 5.298, 10.979], [1.566, 3.421, 16.001], [8.926, 6.031, 8.02], [8.643, 1.626, 8.957], [3.774, 10.405, 6.735], [2.219, 6.425, 9.891], [0.72, 0.723, 14.86], [4.245, 7.67, 7.966], [7.83, 5.786, 5.654], [5.415, 8.244, 10.499], [1.404, 4.589, 6.518], [0.488, 7.84, 12.914], [1.843, 2.125, 12.497], [8.938, 6.659, 6.509], [8.978, 0.225, 6.737], [7.154, 0.549, 10.739], [2.813, 1.052, 8.816], [0.686, 5.509, 14.005], [2.432, 2.332, 9.753], [3.755, 2.996, 10.306], [7.332, 4.628, 11.658], [9.913, 9.728, 17.634], [8.029, 9.513, 7.295], [4.254, 9.49, 20.092], [9.523, 1.536, 23.327], [4.275, 9.37, 22.226], [0.776, 7.93, 23.75], [6.024, 1.534, 23.327], [2.528, 0.139, 19.467], [9.523, 6.786, 23.326], [2.828, 8.922, 13.191], [2.525, 8.253, 21.933], [7.773, 9.372, 22.229], [2.524, 6.782, 23.323], [4.072, 6.835, 19.332], [0.771, 5.49, 23.692], [0.774, 4.119, 22.224], [9.635, 5.438, 19.555], [7.769, 5.492, 23.699], [4.341, 2.773, 18.557], [4.966, 9.115, 15.763], [7.775, 2.684, 23.753], [4.113, 1.431, 19.957], [6.024, 3.005, 21.938], [7.777, 9.867, 20.085], [7.775, 7.934, 23.753], [4.273, 7.931, 23.752], [7.773, 4.122, 22.227], [0.815, 4.584, 20.157], [5.926, 0.296, 16.093], [5.919, 0.252, 19.709], [10.392, 1.468, 16.2], [2.524, 3.002, 21.932], [4.272, 2.681, 23.751], [4.498, 8.166, 17.632], [7.769, 0.243, 23.702], [9.512, 0.283, 21.742], [5.698, 4.371, 18.068], [4.082, 4.334, 15.39], [0.776, 2.681, 23.751], [2.52, 0.278, 21.741], [2.601, 5.467, 19.584], [3.935, 6.889, 16.129], [2.533, 9.052, 18.006], [7.712, 3.286, 18.031], [7.422, 3.873, 16.262], [5.03, 1.939, 16.848], [7.728, 4.718, 19.785], [0.775, 9.369, 22.225], [9.523, 8.257, 21.938], [6.019, 0.282, 21.741], [0.771, 0.24, 23.694], [4.274, 4.12, 22.224], [2.521, 5.528, 21.74], [0.665, 1.431, 19.405], [6.16, 6.944, 17.909], [6.024, 6.783, 23.326], [6.018, 5.531, 21.74], [5.812, 5.751, 19.489], [0.773, 9.436, 20.048], [1.722, 6.305, 17.95], [4.274, 0.24, 23.697], [9.722, 3.959, 18.146], [6.025, 8.256, 21.938], [6.408, 2.094, 19.093], [9.512, 5.532, 21.741], [0.976, 2.746, 17.752], [9.661, 0.09, 19.61], [9.524, 3.007, 21.938], [2.524, 1.533, 23.324], [0.767, 8.049, 17.63], [4.274, 5.489, 23.696], [4.315, 4.352, 20.135], [9.838, 7.174, 18.767], [0.726, 7.378, 15.715], [4.435, 7.961, 14.121], [6.326, 6.696, 14.327], [2.845, 6.401, 12.972], [3.904, 4.598, 11.499], [2.316, 3.658, 12.889], [5.7, 9.88, 17.934], [8.745, 1.368, 18.081], [1.626, 5.138, 12.714], [5.822, 5.312, 16.015], [3.138, 1.178, 12.761], [7.883, 0.128, 15.963], [2.27, 5.431, 15.794], [4.942, 1.03, 14.507], [6.129, 8.896, 11.66], [2.666, 1.497, 17.867], [9.105, 9.755, 12.896], [3.385, 2.274, 15.438], [7.783, 3.075, 11.709], [7.427, 8.249, 12.459]]}, "structure_after_r2SCAN": {"cell_angstrom": [10.5, 10.5, 29.0], "elements": "Si O O O O O O Si O Si O O Si O Si Si O O O O O O O Si O Si Si Si O Si O O Si O Si O O O Si Si O O O O O O Si Si O O O O O O Si Si O O O O O Si Si O O O O Si O Si O Si O Hf Hf O Hf Hf Hf O O Hf Hf O O Hf Hf O Hf O O O O O O O Hf O Hf Hf O O O Hf O O O O O O Hf O O Hf O O O Hf O O O Hf O O O Hf O Hf O O O O O O O Hf Hf O Hf Hf O O O O Yb O O Yb O O O Be Yb O O Yb O Be O Yb Yb O O", "tags": "0001010101010001011001101010100111000001011010011110001100101100101111101222212122212212112121222111122122112211111112222221122111212121122121111111111111111111111", "positions_angstrom": [[4.192, 7.309, 6.369], [10.113, 2.678, 7.045], [5.676, 0.878, 5.247], [8.183, 5.74, 12.626], [7.445, 2.252, 6.752], [5.823, 4.919, 12.072], [2.158, 2.069, 6.523], [4.738, 0.835, 12.87], [2.629, 6.923, 6.141], [7.644, 7.099, 13.329], [1.363, 6.406, 8.469], [10.094, 10.283, 14.954], [7.486, 5.762, 8.703], [6.693, 7.176, 8.59], [5.198, 10.013, 6.066], [8.564, 0.275, 9.892], [8.448, 8.192, 6.502], [7.631, 5.215, 10.167], [2.238, 0.724, 15.306], [10.499, 6.681, 6.101], [5.989, 3.708, 5.379], [2.009, 7.896, 10.692], [0.624, 1.636, 13.42], [3.377, 1.341, 7.319], [1.41, 1.934, 10.945], [1.363, 6.176, 6.841], [9.296, 0.491, 16.494], [5.959, 2.256, 6.129], [2.669, 4.107, 18.21], [1.162, 3.162, 7.205], [6.44, 9.789, 7.087], [8.94, 7.514, 14.284], [2.055, 7.966, 12.324], [9.676, 10.41, 10.979], [8.837, 1.728, 7.349], [5.156, 6.067, 6.009], [8.263, 9.516, 8.905], [6.666, 4.734, 7.749], [5.213, 7.354, 9.207], [0.027, 7.143, 14.2], [4.788, 8.552, 5.462], [5.258, 9.828, 12.593], [3.928, 6.212, 9.853], [4.737, 2.256, 7.229], [5.602, 1.949, 12.09], [1.644, 3.34, 8.76], [6.424, 5.077, 6.155], [7.208, 1.707, 11.979], [7.914, 0.971, 13.206], [1.727, 5.377, 10.991], [1.668, 3.592, 15.918], [8.926, 6.031, 8.02], [8.643, 1.626, 8.957], [3.774, 10.405, 6.735], [2.203, 6.477, 9.882], [0.751, 0.954, 14.9], [4.245, 7.67, 7.966], [7.83, 5.786, 5.654], [5.424, 8.285, 10.477], [1.404, 4.589, 6.518], [0.475, 8.064, 12.901], [1.823, 2.201, 12.462], [8.938, 6.659, 6.509], [8.978, 0.225, 6.737], [7.2, 0.576, 10.759], [2.813, 1.052, 8.816], [0.603, 5.661, 13.896], [2.439, 2.34, 9.744], [3.707, 3.065, 10.357], [7.342, 4.707, 11.671], [9.977, 9.874, 17.538], [8.029, 9.513, 7.295], [4.249, 9.683, 20.0], [9.526, 1.754, 23.183], [4.278, 9.587, 22.082], [0.78, 8.148, 23.606], [6.027, 1.752, 23.184], [2.533, 0.311, 19.371], [9.526, 7.003, 23.182], [2.817, 9.134, 13.056], [2.528, 8.47, 21.79], [7.776, 9.59, 22.085], [2.528, 7.0, 23.179], [4.111, 6.992, 19.196], [0.774, 5.707, 23.549], [0.777, 4.336, 22.08], [9.638, 5.581, 19.421], [7.772, 5.71, 23.556], [4.35, 2.923, 18.439], [4.913, 9.289, 15.671], [7.778, 2.902, 23.609], [4.154, 1.597, 19.85], [6.028, 3.222, 21.794], [7.78, 10.054, 19.975], [7.778, 8.151, 23.61], [4.277, 8.148, 23.608], [7.776, 4.34, 22.083], [0.832, 4.776, 20.025], [5.91, 0.436, 16.059], [5.924, 0.412, 19.588], [10.436, 1.73, 16.177], [2.527, 3.22, 21.788], [4.275, 2.899, 23.608], [4.489, 8.297, 17.498], [7.772, 0.46, 23.558], [9.515, 0.5, 21.598], [5.698, 4.504, 17.923], [4.112, 4.529, 15.171], [0.78, 2.898, 23.607], [2.523, 0.496, 21.597], [2.624, 5.647, 19.446], [3.935, 7.032, 16.002], [2.555, 9.195, 17.928], [7.757, 3.39, 17.874], [7.445, 4.035, 16.136], [4.973, 2.093, 16.72], [7.73, 4.864, 19.66], [0.778, 9.586, 22.081], [9.526, 8.474, 21.794], [6.022, 0.499, 21.598], [0.774, 0.457, 23.551], [4.277, 4.337, 22.081], [2.524, 5.746, 21.596], [0.63, 1.65, 19.311], [6.154, 7.054, 17.722], [6.028, 7.0, 23.182], [6.021, 5.749, 21.596], [5.833, 5.885, 19.327], [0.773, 9.645, 19.926], [1.777, 6.471, 17.812], [4.278, 0.457, 23.553], [9.73, 4.102, 18.036], [6.028, 8.473, 21.794], [6.418, 2.224, 18.921], [9.515, 5.75, 21.597], [1.017, 2.931, 17.671], [9.65, 0.303, 19.431], [9.527, 3.224, 21.794], [2.527, 1.75, 23.181], [0.797, 8.205, 17.548], [4.277, 5.706, 23.552], [4.336, 4.536, 20.008], [9.886, 7.309, 18.653], [0.723, 7.549, 15.627], [4.408, 8.13, 14.03], [6.315, 6.904, 14.233], [2.815, 6.58, 12.973], [3.885, 4.676, 11.552], [2.2, 3.752, 12.876], [5.675, 9.982, 17.857], [8.738, 1.469, 17.888], [1.507, 5.219, 12.626], [5.836, 5.464, 15.896], [3.209, 1.418, 12.828], [7.83, 0.212, 15.902], [2.296, 5.603, 15.62], [5.066, 1.166, 14.418], [6.166, 9.047, 11.558], [2.652, 1.658, 17.843], [9.155, 9.862, 12.904], [3.469, 2.483, 15.184], [7.864, 3.174, 11.733], [7.473, 8.419, 12.367]]}, "run_times": ["melt and quench of 2 cells with the learned potential PET-MAD, 64 runs (163 atoms): 3,358 to 9,322 s each on 4 vCPUs (AMD EPYC).", "r²SCAN relaxation in VASP, 128 runs (163 atoms): 1,114 to 22,033 s each on 16 vCPUs (AMD EPYC, Intel Xeon).", "HSE06 single point in VASP, 4 runs (163 atoms): 1,211 to 2,397 s each on 16 vCPUs (AMD EPYC, Intel Xeon)."]}